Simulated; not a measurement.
{"formula": "Rb4PdO4", "space_group": "C2/m", "property": "band gap", "method": {"name": "HSE06, without phonons or spin–orbit coupling", "program": "dft", "known_error": "In our one test on a magnet of a 4d or 5d metal HSE06's gap was about 2 eV wider than the measured one, and in 44 magnetic insulators of 3d metals it missed by 0.7 eV on average."}, "notes": ["The least direct gap is taken within one spin.", "HSE06's band edges were sought on its k-mesh, at points where the ground state's bands lie at or near their edges, and where its own levels pointed to a narrower gap. So a place that symmetry doesn't fix is usually taken from those bands, and is only rough.", "Coordinates of k are in the reciprocal axes of the conventional cell.", "The remaining notes are on the crystal's structure and ground state.", "Without a U, r²SCAN can turn an insulating oxide or halide with moments into a metal.", "r²SCAN can give a metal moments that are too large, or that the real one lacks, and can choose the wrong order."], "caution": "Some of these results are doubtful; see the notes after them.", "structure": {"cell": {"a": 9.509, "b": 6.519, "c": 6.292, "beta": 104.93}, "sites": [["Rb", "4i", 0.1871, 0, 0.5917], ["Rb", "4i", 0.3761, 0, 0.1455], ["Pd", "2a", 0, 0, 0], ["O", "8j", 0.1045, 0.2103, 0.1982]], "relaxed_in": "r²SCAN", "starting_structure": "a calculated one, made by putting other elements into a structure from the Materials Project or the Crystallography Open Database and relaxing it with the learned potential PET-OMat"}, "values": {"band_gap_eV": 1.27, "gap_type": "indirect", "valence_top_at": "zone-boundary point k = (0, 0, 0.5)", "conduction_bottom_at": "zone-boundary point k = (1, 0, −0.5)", "least_direct_gap_eV": 1.33, "least_direct_gap_at": "near k = (0.68, 0.39, −0.19)", "sizes_of_the_largest_moments_within_atomic_spheres_μB": {"Pd": 0.67, "O": 0.34}}, "ground_state": {"method": "r²SCAN", "program": "dft", "energy_above_hull_meV_per_atom": 21, "band_gap_eV": 0.0, "magnetic_order": "ferromagnetic", "kind_of_order_is_decided_in_this_method": false}, "notes_on_the_results": {"notes": ["Both edges belong to the minority spin.", "HSE06 can hold up moments and open a false gap in a compound of a 4d or 5d metal that is really a metal, as many ruthenates and molybdates are.", "The structure was relaxed as a metal's, since r²SCAN leaves it no gap.", "The remaining notes are on the crystal's structure and ground state.", "The magnetic order is undecided, since the lowest states are too close to rank with confidence.", "A distortion to a lower symmetry strains the crystal by up to 0.3% and shifts atoms by up to 0.05 Å, which is averaged out in the structure that is given."]}, "run_times": {"this_property": ["HSE06 single point with band energies, 3 runs (9 atoms, 90 k-points, spin-polarised): from 74 s (bands at 15 k-points) to 1.7 min (bands at 9 k-points) on 16 vCPUs (Intel Xeon), summing to 4.4 min."]}}